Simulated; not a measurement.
{"formula": "Sr3Pd6PtB2", "space_group": "R-3m", "property": "orbital make-up of the electronic states", "method": {"name": "r²SCAN, with Löwdin's projections of the states", "program": "our DFT code", "known_error": "In our tests on 61 crystals, our DFT code and VASP agreed within 0.05 eV on a centre and 1 point on a share nine times in ten, but another choice of orbitals often changes a share by 10 to 60% of itself, and typically moves a centre by 0.1 eV, or by 0.3 for an early metal's d and 0.7 for a metal's p."}, "notes": ["Our DFT code projects the states on free atoms' orbitals, made orthogonal by Löwdin's method, and our own script averages over energy, so counts and shares are approximate.", "A shell's centre is the mean energy of the middle 80% of its filled states, over all its element's atoms, and its marks are the means around their 10% and 90% points. Its count includes its share of the bonds, so a formally empty shell has one too.", "Energies are from the Fermi level, and states are counted down to −12 eV, or −17 for B 2p. A shell may have gaps between its marks, so its centre is a mean and needn't be a level. Weight in a distant band can pull a mark far out, and the centre too.", "Densities of states are of both spins, and are converged to about 5%, except beside narrow peaks and in dips. Those at the Fermi level are averaged over about 0.1 eV, so beside a steep edge they take in its tail.", "The rest of the states lies in shells that aren't named, such as most elements' outer s, or in no orbital, as between the atoms. Most metals' empty p shells aren't projected on, so their neighbours' counts and shares take in part of that weight.", "The empty d shell of Sr is projected on for the shares, and not for the counts.", "The d shell of Sr is wide enough to take in part of the neighbours' states, so its weight at the Fermi level can be too high.", "These states are calculated without spin–orbit coupling, which would split Pt 5d."], "structure": {"cell": {"a": 5.597, "c": 23.248}, "sites": [["Sr", "3a", 0, 0, 0], ["Sr", "6c", 0, 0, 0.145], ["Pd", "18h", 0.1646, 0.8354, 0.3963], ["Pt", "3b", 0, 0, 0.5], ["B", "6c", 0, 0, 0.3306]], "relaxed_in": "r²SCAN", "starting_structure": "a calculated one from the Open Quantum Materials Database"}, "values": {"filled_shells": {"Pd 4d": {"electrons_per_atom": 9.3, "centre_eV": -3.54, "lower_mark_eV": -5.5, "upper_mark_eV": -1.9}, "Pt 5d": {"electrons_per_atom": 9.3, "centre_eV": -2.64, "lower_mark_eV": -4.0, "upper_mark_eV": -1.4}, "B 2p": {"electrons_per_atom": 2.4, "centre_eV": -4.43, "lower_mark_eV": -6.2, "upper_mark_eV": -0.8}}, "states_at_the_fermi_level_per_eV_per_atom": 0.19, "mean_states_per_eV_per_atom_in_ranges_from_the_fermi_level": {"−1.5 to 0 eV": 0.38, "−0.3 to 0 eV": 0.17, "0 to 0.3 eV": 0.28, "0 to 1.5 eV": 0.39}, "shares_at_the_fermi_level_percent": {"Pd 4d": 26, "B 2p": 25, "Sr 4d": 22, "Pt 5d": 6, "the rest": 22}, "states_at_the_fermi_level_per_eV_per_atom_of_its_element": {"Sr 4d": 0.17, "Pd 4d": 0.1, "Pt 5d": 0.13, "B 2p": 0.29}}, "ground_state": {"method": "r²SCAN", "program": "our DFT code", "energy_above_hull_meV_per_atom": 3, "magnetic_order": "none"}, "notes_on_the_results": {"notes": ["Within 1.5 eV of the Fermi level the density of states, per eV and atom and averaged over about 0.1 eV, is highest (0.71) at the lower end of that range. Within 1.5 eV of the Fermi level it is lowest (0.15) at −0.15 eV."]}, "run_times": {"this_property": ["Our DFT code, r²SCAN single point with density of states, 2 runs (12 atoms, 8×8×8 k-mesh, 14×14×14 k-mesh for the density of states): 25 to 36 s each on 16 vCPUs (AMD EPYC).", "Of these, the runs added for the analysis of the shells (methods run: r²SCAN) used 9.6 vCPU-minutes.", "Of these, the runs added for the analysis of the Fermi level (methods run: r²SCAN) used 6.7 vCPU-minutes.", "A calculation may also rest on runs that weren't added for it."]}}